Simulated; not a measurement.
{"formula": "CsBi3Se5", "space_group": "Pnma", "property": "Bader charges", "method": {"name": "r²SCAN+rVV10, with Bader's analysis of the density", "program": "our DFT code", "known_error": "In our tests on over 100 crystals, our DFT code's and VASP's mean charges of an element differed by 0.01 e in the median, and by about 0.3 e at most, in perchlorates, where our DFT code's match a calculation with all the electrons."}, "notes": ["Sites are numbered by element in the order of the structure's list, and are given only where an element's atoms differ by 0.05 e or more.", "A Bader charge is not an oxidation state: in a salt it's usually smaller, and in an alloy it also counts how the atoms share the space.", "Our own script averages the atoms' charges, and gives any maximum of the density on a bond between two like atoms of a non-metal or metalloid to those atoms.", "The values leave out spin–orbit coupling.", "The remaining notes are on the crystal's structure and ground state.", "Without spin–orbit coupling, the gap in r²SCAN+rVV10 of a compound of Pb, Bi or Po can be far wider than the real one, as it is in PbTe and Bi₂Te₃.", "With spin–orbit coupling a gap in r²SCAN+rVV10 is usually too narrow, so it needn't be nearer the real one than the gap without."], "caution": "The crystal's structure or ground state is in some doubt; see the notes after the results.", "structure": {"cell": {"a": 22.584, "b": 4.148, "c": 12.421}, "sites": [["Cs", "4c", 0.2124, 0.25, 0.0108], ["Bi", "4c", 0.0252, 0.25, 0.1369], ["Bi", "4c", 0.1237, 0.25, 0.6968], ["Bi", "4c", 0.4254, 0.25, 0.9078], ["Se", "4c", 0.0623, 0.25, 0.9151], ["Se", "4c", 0.1558, 0.25, 0.4733], ["Se", "4c", 0.3004, 0.25, 0.2541], ["Se", "4c", 0.387, 0.25, 0.695], ["Se", "4c", 0.4805, 0.25, 0.1392]], "relaxed_in": "r²SCAN+rVV10", "starting_structure": "a measured one from the Crystallography Open Database"}, "values": {"mean_charges_e": {"Cs": 0.81, "Bi": 1.14, "Se": -0.84}, "charges_of_unlike_sites_e": {"Bi1": 1.16, "Bi2": 1.1, "Bi3": 1.15, "Se1": -0.86, "Se2": -0.81, "Se3": -0.83, "Se4": -0.82, "Se5": -0.89}, "mean_basin_volumes_Å3": {"Cs": 38.2, "Bi": 24.1, "Se": 36.0}}, "ground_state": {"method": "r²SCAN+rVV10", "program": "our DFT code", "energy_above_hull_meV_per_atom": 0, "magnetic_order": "none"}, "notes_on_the_results": {"notes": ["The remaining notes are on the crystal's structure and ground state.", "The ground state's band edges weren't searched for again with spin–orbit coupling, so its gap with that may be too wide."]}, "run_times": {"this_property": ["Our DFT code, r²SCAN+rVV10 single point with Bader charges (36 atoms, 42 k-points): 54 s on 16 vCPUs (AMD EPYC)."]}}